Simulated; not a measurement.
{"series": "Core levels after adsorption of the compounds MH3 on bare CoSi₂(111), ending in a Si–Co–Si trilayer", "what_changes": "the central atom M", "about": "These values are gathered from the members' own records, and the series may have further members that aren't given here. A pair of members is compared in the methods that have both. The methods disagree on it if two put it in opposite orders, each by more than any stated margin, and it's otherwise too close to tell if one is within that margin. Signs are counted likewise. A percentage is null where the mean size is within the margin. Agreement between methods doesn't show that they're right.", "quantities": [{"quantity": "shift of the named atom's line from the free molecule's, in eV", "methods_and_checks": ["Plane-wave PAW DFT in VASP 6.6.1, as the difference of total energies with and without a core hole, corrected on a surface for the hole's periodic images. Each functional takes the same structure, which r²SCAN+rVV10 in our DFT code relaxed, mostly from a learned potential's proposal. Each element's binding energies are tied to one measured line, so the functionals' agreement on their size shows little, and it's their changes between members that test them. The runs have a frozen core, and on our test molecules r²SCAN's 2p shifts of Al, Si, P and S were on average 6 to 7% larger than all-electron PySCF's, by up to 0.6 eV, and some metals' were off by as large a share or more. A small shift whose initial- and final-state parts nearly cancel can be off by a larger one. A member with unlike atoms of an element gives the sort that its note names. Unless the quantity names an element, that atom can be of another element from one member to the next, as the one that binds comes first. Outside metals each face has its own zero, its vacuum level, so a change of binding energy between faces includes that of their potentials, and spectra wouldn't show it as it stands. Members can differ in their site and coverage, and their own records have the known errors."], "members": [{"member": "BH3", "note": "1s of B in BH3, bonded to 3 H, and to Si and Co of the surface; counted from free BH3's B bonded to 3 H; its sort is unchecked against measurements", "r²SCAN": -5.39, "RPBE": -5.56, "PBEsol": -5.45}, {"member": "PH3", "note": "2p3/2 of P in PH3, bonded to 3 H, and to Co of the surface; counted from free PH3's P bonded to 3 H; its sort is unchecked against measurements", "r²SCAN": -1.01, "RPBE": -1.23, "PBEsol": -1.12}, {"member": "AsH3", "note": "3d5/2 of As in AsH3, bonded to 3 H, and to Co of the surface; counted from free AsH3's As bonded to 3 H; its sort is unchecked against measurements", "r²SCAN": -1.12, "RPBE": -1.33, "PBEsol": -1.21}], "agreement": {"margin": 0.1, "all methods": {"on_each_member's_sign": {"agree": 3, "disagree": 0}, "on_each_pair's_order": {"agree": 2, "disagree": 0, "too_close_to_tell": 1}}, "RPBE against r²SCAN": {"on_each_member's_sign": {"agree": 3, "disagree": 0}, "on_each_pair's_order": {"agree": 2, "disagree": 0, "too_close_to_tell": 1}, "mean_difference": -0.2, "mean_absolute_difference_as_percent_of_the_mean_size": 8.0, "mean_absolute_difference_in_changes_between_members_as_percent_of_their_mean_size": 1.1}, "PBEsol against r²SCAN": {"on_each_member's_sign": {"agree": 3, "disagree": 0}, "on_each_pair's_order": {"agree": 2, "disagree": 0, "too_close_to_tell": 1}, "mean_difference": -0.0867, "mean_absolute_difference_as_percent_of_the_mean_size": 3.5, "mean_absolute_difference_in_changes_between_members_as_percent_of_their_mean_size": 1.1}}}, {"quantity": "shift from the substrate's own line, of a surface atom that the species has changed, in eV", "methods_and_checks": ["Plane-wave PAW DFT in VASP 6.6.1, as the difference of total energies with and without a core hole, corrected on a surface for the hole's periodic images. Each functional takes the same structure, which r²SCAN+rVV10 in our DFT code relaxed, mostly from a learned potential's proposal. Each element's binding energies are tied to one measured line, so the functionals' agreement on their size shows little, and it's their changes between members that test them. The runs have a frozen core, and on our test molecules r²SCAN's 2p shifts of Al, Si, P and S were on average 6 to 7% larger than all-electron PySCF's, by up to 0.6 eV, and some metals' were off by as large a share or more. A small shift whose initial- and final-state parts nearly cancel can be off by a larger one. A member with unlike atoms of an element gives the sort that its note names. Unless the quantity names an element, that atom can be of another element from one member to the next, as the one that binds comes first. Outside metals each face has its own zero, its vacuum level, so a change of binding energy between faces includes that of their potentials, and spectra wouldn't show it as it stands. Members can differ in their site and coverage, and their own records have the known errors."], "members": [{"member": "BH3", "note": "2p3/2 of surface Co bonded to H and 7 Si, and to B of the species; its sort is unchecked against measurements", "r²SCAN": -0.07, "RPBE": -0.08, "PBEsol": -0.07}, {"member": "PH3", "note": "2p3/2 of surface Co bonded to 7 Si, and to P of the species; its sort is unchecked against measurements", "r²SCAN": 0.06, "RPBE": 0.05, "PBEsol": 0.05}, {"member": "AsH3", "note": "2p3/2 of surface Co bonded to 7 Si, and to As of the species; its sort is unchecked against measurements", "r²SCAN": -0.07, "RPBE": -0.09, "PBEsol": -0.08}], "agreement": {"margin": 0.1, "all methods": {"on_each_member's_sign": {"agree": 0, "disagree": 0, "too_close_to_tell": 3}, "on_each_pair's_order": {"agree": 2, "disagree": 0, "too_close_to_tell": 1}}, "RPBE against r²SCAN": {"on_each_member's_sign": {"agree": 0, "disagree": 0, "too_close_to_tell": 3}, "on_each_pair's_order": {"agree": 2, "disagree": 0, "too_close_to_tell": 1}, "mean_difference": -0.0133, "mean_absolute_difference_as_percent_of_the_mean_size": null, "mean_absolute_difference_in_changes_between_members_as_percent_of_their_mean_size": null}, "PBEsol against r²SCAN": {"on_each_member's_sign": {"agree": 0, "disagree": 0, "too_close_to_tell": 3}, "on_each_pair's_order": {"agree": 2, "disagree": 0, "too_close_to_tell": 1}, "mean_difference": -0.00667, "mean_absolute_difference_as_percent_of_the_mean_size": null, "mean_absolute_difference_in_changes_between_members_as_percent_of_their_mean_size": null}}}]}